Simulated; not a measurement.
{"material": "amorphous SiO₂/largely crystalline HfO₂ with an oxide layer of 75% B and 25% Nb", "family": "dipole layers between amorphous silica and largely crystalline hafnia", "design": {"dopant": "Nb", "codopant": "B", "share": 75}, "added_cations_1e14_per_cm2": {"B": 5.44, "Nb": 1.81}, "method": "Learned potentials made this structure. NEP89 quenched the two films, and PET-MAD relaxed them, and then, with every mass set to 25 u, melted the middle of the stack at 5000 K, held it at 3200 K for 4.5 ps, cooled it to 1400 K in 9 ps and then to 100 K, and relaxed it. r²SCAN at 500 eV (PAW, Γ point, dipole correction) then relaxed it for up to 12 steps, towards 0.12 eV/Å. Atoms tagged 0 stayed where the potentials put them, and those tagged 2 moved as one body. The undoped stacks' and crystalline oxides' values were calculated beforehand in the DFT code, with the same PAW files. A threshold shift is the vacuum step of a blank, which is the same stack with a layer of HfO₂, less this stack's.", "check_against_measurements": "This method missed its check: for six elements, differences between mean shifts were 0.32 V off, where 0.25 was allowed and predicting no change gives 0.44. That supports a large change's direction, and not its size. The other quantities are unchecked. No measured shift was compared for B. No measured shift was compared for Nb.", "limits": "There is no silicon channel, gate metal or fixed charge, and the layer was put at the interface by hand. The potentials have no explicit long-range electrostatics. PET-MAD's energies favour large dipoles more than r²SCAN's do, so it probably exaggerates differences between layers. The slab's free faces can set its gap. The melt's height is fixed by an assumed volume for each oxide, which the added thickness mostly repeats.", "note": "This is one small glass. Its step scatters from glass to glass by 0.6 to 1.2 V, depending on the layer, so only the mean of many is a prediction. A state's shares are as the DFT code divides it among the atoms, and another division would give other shares.", "zero_of_the_shifts": "The blank only adds HfO₂ to HfO₂, which should shift nothing, yet its vacuum step lies 0.26 ± 0.05 V from that of the stack with no layer, for an unknown cause. So the zero of these shifts is unsure by about that much, and those from the blank were mostly more negative than the measured ones. This layer's mean shift is negative from the blank and positive from the stack with no layer, so the calculation doesn't show which way it moves a threshold.", "threshold_shift_of_all_cells_V": {"mean": -0.099, "standard_error": 0.079, "cells": 126, "mean_from_the_stack_with_no_layer": 0.168}, "r2SCAN": {"vacuum_step_hafnia_less_silica_eV": -1.036, "slab_gap_eV": 3.256, "highest_filled_state_shares": {"O": 0.95, "Si": 0.0, "Hf": 0.05, "B": 0.0, "Nb": 0.0}, "lowest_empty_state_shares": {"O": 0.33, "Si": 0.0, "Hf": 0.05, "B": 0.01, "Nb": 0.6}, "threshold_shift_V": -0.353, "largest_force_left_eV_per_angstrom": 0.098, "dopants": {"B": {"effective_coordination_number": 2.94, "oxygen_bond_angstrom": 1.37, "share_of_its_oxygens_on_Si": 0.47, "share_of_its_oxygens_on_Hf": 0.41}, "Nb": {"effective_coordination_number": 4.29, "oxygen_bond_angstrom": 1.895, "share_of_its_oxygens_on_Si": 0.22, "share_of_its_oxygens_on_Hf": 0.67}}, "Si_O_Si_bridges": 43, "oxygens_on_one_Si": 10, "O_O_bonds": 0}, "structure_from_the_learned_potentials": {"cell_angstrom": [10.5, 10.5, 29.0], "elements": "O O O Si O O Si Si O O O O O O Si O O Si Si O O O Si O O Si Si Si Si O O O Si Si O O O O O O O O O Si O Si O O O O O O Si Si Si O Si O Si O Si O O Si O Si Si O O O O O O O Hf O O O Hf O O O Hf O O O O Hf Hf Hf O Hf Hf Hf O Hf Hf O Hf O Hf Hf O O O Hf Hf O O O O O Hf O O O Hf O O O Hf Hf O Hf O Hf Hf O O O O O O O O O Hf O O O O O O O B Nb B O O O B O O O O O O O Nb B O B O O O B", "tags": "0010101110110011100001100000111101010111100011001100110001111111000011002121222112111212221121211121112122122111121222122221211111122211222212121111111111111111111111", "positions_angstrom": [[1.993, 1.491, 8.9], [4.124, 2.274, 7.503], [9.318, 8.686, 14.265], [9.264, 4.665, 5.979], [8.41, 8.726, 10.081], [5.684, 2.677, 5.472], [4.436, 10.453, 9.536], [4.948, 2.444, 11.256], [8.156, 0.82, 10.169], [8.797, 4.752, 7.533], [6.427, 2.009, 11.724], [0.892, 5.648, 9.512], [2.145, 7.383, 7.963], [10.11, 0.345, 8.655], [5.949, 5.3, 10.329], [6.501, 8.193, 12.132], [3.003, 3.757, 9.766], [0.971, 0.713, 7.892], [4.201, 2.12, 5.897], [4.209, 0.537, 5.535], [8.827, 8.846, 5.988], [3.863, 1.962, 12.38], [8.699, 10.143, 9.243], [0.707, 1.694, 6.61], [6.186, 9.282, 5.968], [2.077, 8.446, 6.73], [9.853, 7.606, 6.298], [4.667, 9.713, 6.356], [3.766, 0.899, 13.658], [2.42, 5.428, 11.594], [7.258, 6.217, 10.755], [6.505, 4.644, 8.944], [0.854, 7.152, 8.928], [9.588, 3.453, 11.233], [7.365, 2.613, 7.602], [5.269, 4.04, 11.138], [4.688, 10.034, 7.944], [2.99, 9.79, 9.91], [9.036, 7.477, 12.236], [1.099, 8.298, 10.069], [3.02, 8.022, 11.449], [10.065, 7.369, 7.924], [2.804, 2.816, 5.324], [7.881, 3.848, 8.52], [4.508, 1.597, 9.876], [6.023, 9.74, 12.198], [1.689, 9.894, 7.335], [1.978, 3.761, 7.601], [0.663, 3.465, 10.907], [4.691, 6.341, 10.413], [3.549, 8.567, 6.055], [7.71, 10.076, 7.992], [3.612, 6.53, 11.632], [8.724, 4.955, 13.677], [2.926, 2.761, 8.47], [8.186, 3.61, 5.305], [1.425, 3.113, 6.216], [5.519, 9.939, 10.64], [7.823, 1.237, 11.669], [7.138, 4.468, 13.797], [1.742, 4.576, 10.409], [9.358, 4.706, 12.242], [4.945, 10.28, 13.284], [7.791, 7.694, 11.236], [9.304, 6.249, 5.562], [7.235, 2.443, 5.98], [7.643, 9.903, 6.381], [7.726, 0.898, 5.689], [8.713, 3.535, 9.874], [3.95, 4.82, 15.679], [0.268, 4.088, 5.645], [0.856, 7.983, 5.747], [8.368, 4.828, 23.642], [1.418, 1.702, 16.856], [1.824, 3.076, 23.266], [1.978, 1.439, 19.655], [8.366, 1.329, 23.638], [0.352, 10.077, 21.881], [9.738, 8.326, 22.167], [4.374, 2.483, 17.748], [7.363, 8.48, 16.58], [0.35, 3.078, 21.879], [5.606, 8.233, 17.51], [9.645, 1.342, 20.053], [10.147, 7.685, 17.193], [3.075, 10.084, 21.683], [4.302, 9.957, 17.872], [1.824, 10.077, 23.268], [1.824, 6.575, 23.262], [7.075, 6.576, 23.27], [6.981, 4.363, 18.917], [3.371, 6.51, 19.363], [4.49, 8.328, 22.164], [1.607, 8.113, 17.034], [3.118, 8.329, 23.634], [5.648, 0.964, 18.192], [9.832, 6.724, 19.098], [7.273, 1.522, 19.24], [7.071, 3.076, 23.267], [9.069, 2.177, 12.117], [3.324, 3.033, 19.471], [3.002, 3.17, 16.308], [0.676, 1.328, 23.694], [4.015, 8.306, 20.045], [3.119, 4.826, 23.632], [9.738, 1.327, 22.167], [8.521, 3.189, 19.418], [5.927, 8.33, 23.695], [5.6, 3.076, 21.876], [6.881, 2.386, 15.043], [9.658, 2.633, 17.681], [8.69, 0.871, 15.591], [0.438, 0.996, 18.47], [3.077, 6.578, 21.678], [1.418, 6.808, 18.901], [5.603, 6.578, 21.88], [4.486, 1.326, 22.167], [0.677, 4.829, 23.692], [8.014, 6.414, 18.4], [8.326, 10.077, 21.683], [7.074, 10.077, 23.266], [9.736, 4.827, 22.167], [8.369, 8.327, 23.64], [8.258, 10.131, 19.602], [0.678, 8.324, 23.693], [3.154, 10.122, 19.56], [9.055, 9.208, 16.157], [6.539, 9.52, 18.921], [0.541, 1.133, 14.502], [3.767, 1.816, 14.985], [9.459, 8.428, 20.04], [8.325, 6.577, 21.684], [0.353, 6.576, 21.872], [5.926, 4.827, 23.691], [4.474, 1.214, 20.004], [2.37, 4.025, 18.106], [4.489, 4.826, 22.162], [5.924, 1.326, 23.693], [3.072, 3.072, 21.679], [3.117, 1.328, 23.642], [4.145, 4.782, 20.069], [8.322, 3.08, 21.682], [9.681, 4.808, 19.952], [5.605, 10.078, 21.874], [1.353, 0.013, 14.695], [3.841, 6.538, 14.985], [2.374, 8.71, 10.465], [5.671, 6.427, 18.515], [2.14, 7.168, 15.286], [6.484, 0.618, 16.453], [9.158, 7.558, 13.597], [9.108, 6.35, 14.315], [7.485, 10.435, 12.55], [3.503, 7.408, 17.546], [1.543, 9.678, 18.45], [2.452, 10.411, 13.866], [1.113, 3.733, 15.378], [4.214, 6.431, 13.125], [10.446, 2.408, 15.755], [6.875, 5.713, 18.642], [1.003, 9.645, 15.703], [7.39, 1.252, 15.701], [5.127, 7.679, 15.577], [9.399, 10.244, 17.955], [8.959, 3.649, 14.783], [7.547, 3.419, 14.577]]}, "structure_after_r2SCAN": {"cell_angstrom": [10.5, 10.5, 29.0], "elements": "O O O Si O O Si Si O O O O O O Si O O Si Si O O O Si O O Si Si Si Si O O O Si Si O O O O O O O O O Si O Si O O O O O O Si Si Si O Si O Si O Si O O Si O Si Si O O O O O O O Hf O O O Hf O O O Hf O O O O Hf Hf Hf O Hf Hf Hf O Hf Hf O Hf O Hf Hf O O O Hf Hf O O O O O Hf O O O Hf O O O Hf Hf O Hf O Hf Hf O O O O O O O O O Hf O O O O O O O B Nb B O O O B O O O O O O O Nb B O B O O O B", "tags": "0010101110110011100001100000111101010111100011001100110001111111000011002121222112111212221121211121112122122111121222122221211111122211222212121111111111111111111111", "positions_angstrom": [[1.993, 1.491, 8.9], [4.124, 2.274, 7.503], [9.784, 8.777, 14.056], [9.264, 4.665, 5.979], [8.482, 8.735, 10.048], [5.684, 2.677, 5.472], [4.505, 10.443, 9.542], [5.062, 2.459, 11.213], [8.195, 0.869, 10.116], [8.797, 4.752, 7.533], [6.536, 2.033, 11.702], [0.942, 5.661, 9.533], [2.145, 7.383, 7.963], [10.11, 0.345, 8.655], [6.009, 5.329, 10.3], [6.66, 8.196, 12.121], [3.088, 3.773, 9.733], [0.971, 0.713, 7.892], [4.201, 2.12, 5.897], [4.209, 0.537, 5.535], [8.827, 8.846, 5.988], [3.991, 1.972, 12.33], [8.714, 10.156, 9.226], [0.707, 1.694, 6.61], [6.186, 9.282, 5.968], [2.077, 8.446, 6.73], [9.853, 7.606, 6.298], [4.667, 9.713, 6.356], [4.048, 0.923, 13.603], [2.519, 5.406, 11.593], [7.34, 6.221, 10.71], [6.523, 4.665, 8.909], [0.854, 7.152, 8.928], [9.7, 3.481, 11.161], [7.365, 2.613, 7.602], [5.365, 4.061, 11.119], [4.688, 10.034, 7.944], [3.055, 9.798, 9.94], [9.181, 7.457, 12.15], [1.126, 8.325, 10.041], [3.041, 7.99, 11.422], [10.065, 7.369, 7.924], [2.804, 2.816, 5.324], [7.881, 3.848, 8.52], [4.608, 1.584, 9.86], [6.215, 9.744, 12.13], [1.689, 9.894, 7.335], [1.978, 3.761, 7.601], [0.766, 3.424, 10.806], [4.746, 6.355, 10.35], [3.549, 8.567, 6.055], [7.71, 10.076, 7.992], [3.696, 6.531, 11.6], [9.103, 5.06, 13.613], [2.926, 2.761, 8.47], [8.186, 3.61, 5.305], [1.425, 3.113, 6.216], [5.634, 9.907, 10.594], [7.939, 1.284, 11.628], [7.519, 4.593, 13.81], [1.828, 4.583, 10.393], [9.596, 4.777, 12.128], [5.208, 10.319, 13.237], [7.907, 7.683, 11.195], [9.304, 6.249, 5.562], [7.235, 2.443, 5.98], [7.643, 9.903, 6.381], [7.726, 0.898, 5.689], [8.747, 3.56, 9.856], [4.419, 4.892, 15.566], [0.268, 4.088, 5.645], [0.856, 7.983, 5.747], [8.986, 4.835, 23.461], [1.921, 1.765, 16.704], [2.442, 3.082, 23.085], [2.561, 1.436, 19.479], [8.984, 1.336, 23.457], [0.97, 10.084, 21.7], [10.357, 8.333, 21.986], [4.9, 2.514, 17.578], [7.918, 8.468, 16.421], [0.968, 3.085, 21.698], [6.158, 8.265, 17.317], [10.23, 1.349, 19.877], [10.662, 7.697, 17.048], [3.693, 10.09, 21.502], [4.848, 9.981, 17.697], [2.442, 10.083, 23.087], [2.443, 6.582, 23.081], [7.693, 6.583, 23.089], [7.537, 4.361, 18.734], [3.948, 6.497, 19.17], [5.108, 8.335, 21.983], [2.11, 8.123, 16.926], [3.737, 8.335, 23.453], [6.2, 0.993, 18.008], [10.384, 6.728, 18.944], [7.838, 1.536, 19.054], [7.689, 3.082, 23.086], [9.178, 2.231, 12.072], [3.893, 3.044, 19.317], [3.48, 3.243, 16.193], [1.294, 1.334, 23.513], [4.604, 8.298, 19.836], [3.737, 4.832, 23.452], [10.356, 1.333, 21.986], [9.078, 3.204, 19.271], [6.545, 8.337, 23.514], [6.218, 3.082, 21.695], [7.344, 2.401, 14.855], [10.183, 2.67, 17.532], [9.171, 0.933, 15.459], [1.018, 0.984, 18.303], [3.695, 6.585, 21.497], [1.98, 6.831, 18.718], [6.221, 6.585, 21.699], [5.104, 1.332, 21.986], [1.296, 4.836, 23.511], [8.601, 6.385, 18.205], [8.944, 10.084, 21.502], [7.692, 10.083, 23.086], [10.354, 4.834, 21.986], [8.987, 8.333, 23.459], [8.816, 10.15, 19.431], [1.296, 8.331, 23.512], [3.741, 10.128, 19.397], [9.595, 9.246, 15.996], [7.1, 9.553, 18.728], [0.971, 1.215, 14.397], [4.159, 1.849, 14.905], [10.038, 8.446, 19.861], [8.943, 6.583, 21.503], [0.971, 6.583, 21.692], [6.544, 4.833, 23.51], [5.063, 1.221, 19.827], [2.896, 4.074, 18.011], [5.108, 4.833, 21.981], [6.542, 1.333, 23.512], [3.69, 3.079, 21.498], [3.735, 1.335, 23.461], [4.747, 4.79, 19.89], [8.94, 3.087, 21.502], [10.267, 4.801, 19.785], [6.223, 10.084, 21.693], [1.709, 0.062, 14.633], [4.287, 6.629, 14.918], [2.409, 8.711, 10.453], [6.255, 6.442, 18.305], [2.586, 7.289, 15.138], [6.949, 0.609, 16.238], [9.52, 7.628, 13.466], [9.585, 6.438, 14.226], [7.676, 10.446, 12.469], [4.049, 7.37, 17.322], [2.112, 9.685, 18.314], [2.798, 10.387, 13.834], [1.578, 3.843, 15.288], [4.426, 6.449, 13.032], [10.912, 2.512, 15.647], [7.446, 5.709, 18.438], [1.356, 9.72, 15.661], [7.862, 1.269, 15.511], [5.642, 7.769, 15.369], [9.946, 10.264, 17.794], [9.396, 3.73, 14.663], [7.974, 3.489, 14.485]]}, "run_times": ["melt and quench of 2 cells with the learned potential PET-MAD, 64 runs (166 atoms): 2,622 to 7,358 s each on 4 vCPUs (AMD EPYC, Intel Xeon).", "r²SCAN relaxation, 128 runs (166 atoms): 108 to 1,376 s each on 16 vCPUs (AMD EPYC, Intel Xeon).", "HSE06 single point, 4 runs (166 atoms): 600 to 848 s each on 16 vCPUs (AMD EPYC, Intel Xeon)."]}